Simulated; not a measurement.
{"series": "Core levels after adsorption of RuO4 on bare oxides", "what_changes": "the oxide", "about": "These values are gathered from the members' own records, and the series may have further members that aren't given here. A pair of members is compared in the methods that have both. The methods disagree on it if two put it in opposite orders, each by more than any stated margin, and it's otherwise too close to tell if one is within that margin. Signs are counted likewise. A percentage is null where the mean size is within the margin. Agreement between methods doesn't show that they're right.", "quantities": [{"quantity": "shift from the substrate's own line, of a surface atom that the species has changed, in eV", "methods_and_checks": ["Plane-wave PAW DFT in VASP 6.6.1, as the difference of total energies with and without a core hole, corrected on a surface for the hole's periodic images. Each functional takes the same structure, which r²SCAN+rVV10 in our DFT code relaxed, mostly from a learned potential's proposal. Each element's binding energies are tied to one measured line, so the functionals' agreement on their size shows little, and it's their changes between members that test them. The runs have a frozen core, and on our test molecules r²SCAN's 2p shifts of Al, Si, P and S were on average 6 to 7% larger than all-electron PySCF's, by up to 0.6 eV, and some metals' were off by as large a share or more. A small shift whose initial- and final-state parts nearly cancel can be off by a larger one. A member with unlike atoms of an element gives the sort that its note names. Unless the quantity names an element, that atom can be of another element from one member to the next, as the one that binds comes first. Outside metals each face has its own zero, its vacuum level, so a change of binding energy between faces includes that of their potentials, and spectra wouldn't show it as it stands. Members can differ in their site and coverage, and their own records have the known errors."], "members": [{"member": "bare anatase TiO₂(101)", "note": "2p3/2 of surface Ti bonded to 5 O, and to O of the species; its sort is unchecked against measurements", "r²SCAN": -0.11, "HSE06": -0.16, "PBEsol": -0.1}, {"member": "bare hexagonal La₂O₃(0001)", "note": "1s of surface O bonded to 3 La, and to Ru of the species; its own record has a doubt; its sort is unchecked against measurements. Its energy was slow to settle, as La₂O₃'s is without a hole too.", "r²SCAN": 0.45, "HSE06": 0.65, "PBEsol": 0.43}], "agreement": {"margin": 0.1, "all methods": {"on_each_member's_sign": {"agree": 1, "disagree": 0, "too_close_to_tell": 1}, "on_each_pair's_order": {"agree": 1, "disagree": 0}}, "HSE06 against r²SCAN": {"on_each_member's_sign": {"agree": 2, "disagree": 0}, "on_each_pair's_order": {"agree": 1, "disagree": 0}, "mean_difference": 0.075, "mean_absolute_difference_as_percent_of_the_mean_size": 44.6, "mean_absolute_difference_in_changes_between_members_as_percent_of_their_mean_size": 44.6}, "PBEsol against r²SCAN": {"on_each_member's_sign": {"agree": 1, "disagree": 0, "too_close_to_tell": 1}, "on_each_pair's_order": {"agree": 1, "disagree": 0}, "mean_difference": -0.005, "mean_absolute_difference_as_percent_of_the_mean_size": 5.4, "mean_absolute_difference_in_changes_between_members_as_percent_of_their_mean_size": 5.4}}}]}